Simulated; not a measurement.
{"formula": "CsRb2MoCl6", "space_group": "Pmmn", "property": "Bader charges", "method": {"name": "r²SCAN+U+rVV10 (U = 2.7 eV on Mo), with Bader's analysis of the density", "program": "our DFT code", "known_error": "In our tests on over 100 crystals, our DFT code's and VASP's mean charges of an element differed by 0.01 e in the median, and by about 0.3 e at most, in perchlorates, where our DFT code's match a calculation with all the electrons."}, "notes": ["A Bader charge is not an oxidation state: in a salt it's usually smaller, and in an alloy it also counts how the atoms share the space.", "Our own script averages the atoms' charges, and gives any maximum of the density on a bond between two like atoms of a non-metal or metalloid to those atoms.", "The remaining notes are on the crystal's structure and ground state.", "r²SCAN+U+rVV10 can choose the wrong magnetic order, or give one to a crystal that really has none."], "caution": "The crystal's structure or ground state is in some doubt; see the notes after the results.", "values": {"mean_charges_e": {"Cs": 0.88, "Rb": 0.88, "Mo": 1.75, "Cl": -0.73}, "mean_basin_volumes_Å3": {"Cs": 37.4, "Rb": 28.2, "Mo": 13.9, "Cl": 32.4}}, "structure": {"origin_choice": 2, "cell": {"a": 7.146, "b": 10.921, "c": 9.207}, "sites": [["Cs", "2a", 0.25, 0.25, 0.1653], ["Rb", "4e", 0.25, 0.0443, 0.6612], ["Mo", "2b", 0.25, 0.75, 0.326], ["Cl", "4e", 0.25, 0.5239, 0.3217], ["Cl", "4f", 0.5017, 0.25, 0.8595], ["Cl", "4f", 0.5124, 0.25, 0.4772]], "relaxed_in": "r²SCAN+U+rVV10 (U = 2.7 eV on Mo)", "starting_structure": "a calculated one from the Alexandria database"}, "ground_state": {"method": "r²SCAN+U+rVV10", "program": "our DFT code", "energy_above_hull_meV_per_atom": 41, "magnetic_order": "antiferromagnetic"}, "notes_on_the_results": {"notes": ["The basins leave out 16% of the cell, where the density is under 0.001 electrons per bohr³.", "The remaining notes are on the crystal's structure and ground state.", "The spins lie 7.1 Å or more apart and hardly couple, so they would be paramagnetic at all but the lowest temperatures.", "The gap in r²SCAN+U+rVV10 may be too narrow, but a U on Mo or W can also open a gap in a crystal that is really a metal."]}, "run_times": {"this_property": ["Our DFT code, r²SCAN+U+rVV10 single point with Bader charges (20 atoms, 60 k-points, spin-polarised): 74 s on 16 vCPUs (Intel Xeon)."]}}